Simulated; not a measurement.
{"formula": "V2Se3", "space_group": "C2/m", "property": "electric field gradients and quadrupole couplings", "method": {"name": "r²SCAN+rVV10", "program": "dft", "known_error": "In our tests on 74 crystals, none a known magnet or with a U, 83 quadrupole couplings lay typically 10% from the measured ones, but small ones can be far off, and in four salts with nearly degenerate d orbitals Fe's Mössbauer splittings were mostly 1.6 to 3 times too large."}, "notes": ["The gradients are for atoms at rest. Vzz is the tensor's principal value of largest size. A coupling is the size of eQVzz/h, for the isotope's tabulated quadrupole moment Q (Stone, IAEA, INDC(NDS)-0833, 2021). A site's number counts its element's sites in the structure's order.", "The gradients are those of the magnetic state, whose order, uneven filling of the orbitals or slight distortion can give a site a gradient or an asymmetry that the structure's symmetry forbids. Where it makes a site's atoms differ, the largest is given. An NQR line leaves out the hyperfine field of that order, which would split it.", "The remaining notes are on the crystal's structure and ground state.", "Without a U, the gap in r²SCAN+rVV10 of a compound with moments on an open d shell can be several times too narrow.", "r²SCAN+rVV10 can choose the wrong magnetic order, or give one to a crystal that really has none."], "caution": "Some of these results are doubtful; see the notes after them.", "structure": {"cell": {"a": 13.128, "b": 3.243, "c": 11.438, "beta": 123.93}, "sites": [["V", "4i", 0.0824, 0, 0.1363], ["V", "4i", 0.2584, 0, 0.6038], ["Se", "4i", 0.0831, 0, 0.356], ["Se", "4i", 0.3103, 0, 0.2938], ["Se", "4i", 0.398, 0, 0.0257]], "relaxed_in": "r²SCAN+rVV10", "starting_structure": "a calculated one, made by putting other elements into a structure from the Materials Project or the Crystallography Open Database and relaxing it with the learned potential PET-OMat"}, "values": {"sites": {"V1": {"Vzz_1e21_V_per_m2": -2.1, "asymmetry": 0.27, "Vzz_axis": "at 16° to its shortest bond (to Se)", "isotope": "51V", "quadrupole_coupling_size_MHz": 2.64, "highest_NQR_line_MHz": 0.561}, "V2": {"Vzz_1e21_V_per_m2": 2.87, "asymmetry": 0.79, "Vzz_axis": "at 37° to its shortest bond (to Se)", "isotope": "51V", "quadrupole_coupling_size_MHz": 3.61, "highest_NQR_line_MHz": 0.722}, "Se1": {"Vzz_1e21_V_per_m2": -4.75, "asymmetry": 0.62}, "Se2": {"Vzz_1e21_V_per_m2": 9.1, "asymmetry": 0.81}, "Se3": {"Vzz_1e21_V_per_m2": -8.71, "asymmetry": 0.69}}}, "ground_state": {"method": "r²SCAN+rVV10", "program": "dft", "energy_above_hull_meV_per_atom": 158, "magnetic_order": "antiferromagnetic"}, "notes_on_the_results": {"notes": ["By Löwdin's projections, V1's d orbitals hold 3.87 electrons, and dxy + dx²−y² − (dxz + dyz)/2 − dz² is −0.02, with z along the axis of Vzz; V2's d orbitals hold 3.93 electrons, and dxy + dx²−y² − (dxz + dyz)/2 − dz² is +0.20, with z along the axis of Vzz. These counts move charge from anions to cations, so they compare only between sites with like neighbours, and to about 0.03 electron. A positive imbalance makes Vzz more positive, but uneven p orbitals, which aren't counted, often outweigh it.", "Where the asymmetry is near 1, Vzz's sign and axis say little.", "The remaining notes are on the crystal's structure and ground state.", "Another structure of this formula, one built by analogy in space group P-1, lies 151 meV per atom below the crystal.", "In its magnetic order, a distortion strains the crystal by up to 0.3% and shifts atoms by up to 0.04 Å, which is averaged out in the structure that is given."]}, "run_times": {"this_property": ["r²SCAN+rVV10 single point with electric field gradients (20 atoms, 108 k-points, spin-polarised): 73 s on 16 vCPUs (AMD EPYC).", "r²SCAN+rVV10 single point (20 atoms, 108 k-points, spin-polarised): 88 s on 16 vCPUs (AMD EPYC).", "Together these used 43 vCPU-minutes."]}}